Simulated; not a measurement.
{"formula": "Ba3GeS5", "space_group": "Pnma", "property": "relaxed structure and ground state", "method": {"name": "MS2", "program": "VASP 6.6.1", "in_general": "The crystal is relaxed with density functional theory in VASP, a plane-wave PAW code, using MS2, a meta-GGA functional, with spin. DFT starts from a learned potential's guess (PET-MAD or PET-OMat) where that lies near the starting structure, and from the starting structure too where the guess goes far. A few collinear magnetic orders are tried wherever a moment survives, and the relaxation keeps the starting symmetry unless such an order lowers it. All this is at 0 K, for perfectly ordered crystals, without zero-point energy, spin–orbit coupling, a Hubbard U or long-range dispersion forces. VASP gives the energies, forces and stresses, and our own optimiser moves the atoms and the cell, with the stress corrected for the finite cutoff. In our tests, runs on one structure settled in states up to 0.17 eV per atom apart, and volumes were up to 8% too small."}, "values": {"volume_Å3_per_atom": 27.72, "density_g_per_cm3": 4.29, "formation_energy_eV_per_atom": -1.79, "band_gap_eV": 2.62, "least_direct_gap_eV": 2.72, "magnetic_order": "none"}, "structure": {"cell": {"a": 12.062, "b": 9.574, "c": 8.642}, "sites": [["Ba", "4c", 0.019, 0.25, 0.1149], ["Ba", "8d", 0.183, 0.0184, 0.5751], ["Ge", "4c", 0.4008, 0.25, 0.8042], ["S", "4c", 0.2202, 0.25, 0.848], ["S", "4c", 0.2656, 0.25, 0.3171], ["S", "4c", 0.4984, 0.25, 0.0175], ["S", "8d", 0.0558, 0.5604, 0.1786]], "relaxed_in": "MS2", "starting_structure": "a measured one from the Crystallography Open Database", "before_relaxation": {"space_group": "Pnma", "cell": {"a": 12.053, "b": 9.55, "c": 8.598}, "sites": [["Ba", "4c", 0.0215, 0.25, 0.1114], ["Ba", "8d", 0.1808, 0.0182, 0.5771], ["Ge", "4c", 0.4008, 0.25, 0.805], ["S", "4c", 0.2196, 0.25, 0.851], ["S", "4c", 0.2664, 0.25, 0.3186], ["S", "4c", 0.4972, 0.25, 0.0214], ["S", "8d", 0.0571, 0.5592, 0.1806]]}}, "measured": ["Measured at an unlisted temperature: a = 12.053 Å, b = 9.550 Å and c = 8.598 Å (Pan et al., Journal of Solid State Chemistry, 2014; COD 1562237). The relaxed volume is 0.8% larger. In the measured cell, the relaxed fractional coordinates put every atom within 0.05 Å of its measured place."], "notes_on_the_results": {"notes": ["Relaxed Ba₃GeS₅: space group Pnma, 36 atoms in the primitive cell, 27.72 Å³ per atom, 4.29 g/cm³", "Neighbours: Ba1 has 8 S at 3.05 to 3.45 Å [BaS₈ triangular dodecahedron]. Ba2 has 9 S at 3.24 to 3.83 Å and 1 Ge at 3.62 Å. Ge has 4 S (2 at 2.18, 1 at 2.19 and 1 at 2.21 Å) [GeS₄ tetrahedron]. S1 and S3 have 1 Ge at 2.19 to 2.21 Å and 5 Ba at 3.19 to 3.44 Å. S2 has 6 Ba at 3.11 to 3.45 Å. S4 has 1 Ge at 2.18 Å and 5 Ba at 3.05 to 3.83 Å.", "Formation energy: −1.790 eV per atom, from bcc Ba (space group Im-3m), Ge (space group Fd-3m) and orthorhombic S₈ (space group Fddd).", "Magnetism: no moments survive from a start with parallel spins.", "Band gap (MS2): 2.62 eV, indirect, from Γ to a point near k = (0, 0, 0.45). The least direct gap is 2.72 eV, at a point near k = (0, 0, 0.35). Here k is in the reciprocal axes of the conventional cell."]}, "run_times": {"this_calculation": ["The learned potential PET-MAD, first guess at the structure, which DFT may not use (36 atoms): 13 s on 4 vCPUs (AMD EPYC).", "VASP, MS2 single point, 2 runs (36 atoms): 9.4 min (8 k-points, spin-polarised, light settings) and 14 min (24 k-points) on 16 vCPUs (Intel Xeon).", "The learned potential PET-OMat, finite-difference Hessian to precondition DFT's relaxation (36 atoms): 16 s on 4 vCPUs (AMD EPYC).", "VASP, MS2 relaxation (36 atoms, 8 k-points, 3 steps): 30 min on 16 vCPUs (AMD EPYC).", "VASP, MS2 single point with band energies (36 atoms, 12 k-points, bands at 77 k-points): 70 min on 16 vCPUs (Intel Xeon).", "Together these used 33 vCPU-hours."]}}